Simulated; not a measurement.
{"formula": "Cu2GeS3", "space_group": "Imm2", "property": "core-level shift in X-ray photoemission", "of": {"line": "Cu 2p", "reference": "copper, in space group 225"}, "method": {"name": "r²SCAN without spin–orbit coupling, with a core electron lifted to the Fermi level on one atom in a supercell of 48 atoms, and the valence electrons relaxed (ΔSCF). Our own script subtracts the reference crystal's result", "program": "VASP 6.6.1", "known_error": "In our tests on 43 lines of metals it missed the measured shifts by 0.3 eV on average, and Pd's and Pt's in intermetallics were about 0.6 too high."}, "notes": ["A positive shift is a higher binding energy than the reference's. The initial-state part is from the level's depth in the ground state, and the screening part is positive where the hole is screened less well than in the reference. Satellites, vibrations and surfaces are left out.", "The level's depth is from the crystal's own cell, and the screening part from two runs of the supercell with the same settings, with the hole and without. There the hole's atom is a species of its own, and the others may have softer PAW files.", "The reference was calculated at its measured structure.", "The remaining notes are on the crystal's structure and ground state.", "r²SCAN puts Cu's and Ag's filled d levels too high, so such a compound's gap is typically 0.6 to 1.1 eV too narrow, and can close."], "caution": "Some of these results are doubtful; see the notes after them.", "values": {"binding_energy_from_the_fermi_level_eV": 932.74, "binding_energy_shift_eV": 0.04, "initial_state_part_eV": -0.77, "screening_part_eV": 0.81, "counted_from": "the Fermi level", "reference_counted_from": "the Fermi level"}, "structure": {"cell": {"a": 3.748, "b": 11.104, "c": 5.277}, "sites": [["Cu", "4d", 0, 0.3334, 0], ["Ge", "2a", 0, 0, 0.0305], ["S", "2b", 0, 0.5, 0.2591], ["S", "4d", 0, 0.1678, 0.2563]], "relaxed_in": "r²SCAN", "starting_structure": "a calculated one from the Materials Project"}, "ground_state": {"method": "r²SCAN", "program": "our DFT code", "energy_above_hull_meV_per_atom": 11, "magnetic_order": "none"}, "notes_on_the_results": {"notes": ["The supercell has few carriers with which to screen the hole, and its Fermi level rises by 0.3 eV, so the energy may be too high by up to that much."]}, "run_times": {"this_property": ["VASP, r²SCAN ground state with its core levels, 2 runs: 18 s (1 atom, 26×26×26 k-mesh) and 68 s (6 atoms, 960 k-points) on 16 vCPUs.", "VASP, r²SCAN ΔSCF core-level binding energy from a ground state and a core-hole run, 2 runs: 3.9 min (27 atoms, 4×4×4 k-mesh) and 16 min (48 atoms, 32 k-points) on 16 vCPUs.", "Together these used 5.6 vCPU-hours.", "Its runs, timed or not, include those on its reference."]}}